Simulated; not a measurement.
{"formula": "ScZrCo4", "space_group": "F-43m", "property": "electric field gradients and quadrupole couplings", "method": {"name": "r²SCAN", "program": "dft", "known_error": "In our tests on 74 crystals, none a known magnet or with a U, 83 quadrupole couplings lay typically 10% from the measured ones, but small ones can be far off, and in four salts with nearly degenerate d orbitals Fe's Mössbauer splittings were mostly 1.6 to 3 times too large."}, "notes": ["The gradients are for atoms at rest. Vzz is the tensor's principal value of largest size. A coupling is the size of eQVzz/h, for the isotope's tabulated quadrupole moment Q (Stone, IAEA, INDC(NDS)-0833, 2021).", "The gradients are those of the magnetic state, whose order, uneven filling of the orbitals or slight distortion can give a site a gradient or an asymmetry that the structure's symmetry forbids. Where it makes a site's atoms differ, the largest is given. An NQR line leaves out the hyperfine field of that order, which would split it.", "The remaining notes are on the crystal's structure and ground state.", "r²SCAN puts the magnetic metals Cr, Fe and Co too low in energy beside many of their compounds, so one that has been made can seem unstable, most of all where that element is among its competing phases.", "r²SCAN can give a metal moments that are too large, or that the real one lacks, and can choose the wrong order."], "values": {"sites": {"Sc": {"Vzz_1e21_V_per_m2": 0.0}, "Zr": {"Vzz_1e21_V_per_m2": 0.0}, "Co": {"Vzz_1e21_V_per_m2": -4.91, "asymmetry": 0.0, "Vzz_axis": "along ⟨111⟩", "isotope": "59Co", "quadrupole_coupling_size_MHz": 49.9, "highest_NQR_line_MHz": 10.7}}}, "structure": {"cell": {"a": 6.907}, "sites": [["Sc", "4a", 0, 0, 0], ["Zr", "4c", 0.25, 0.25, 0.25], ["Co", "16e", 0.6251, 0.6251, 0.6251]], "relaxed_in": "r²SCAN", "starting_structure": "a calculated one from the Alexandria database"}, "ground_state": {"method": "r²SCAN", "program": "dft", "energy_above_hull_meV_per_atom": 14, "magnetic_order": "ferromagnetic"}, "notes_on_the_results": {"notes": ["Among the atoms of Co, Vzz lies along 4 different directions.", "By Löwdin's projections, Co's d orbitals hold 7.82 electrons, and dxy + dx²−y² − (dxz + dyz)/2 − dz² is +0.01, with z along the axis of Vzz. These counts move charge from anions to cations, so they compare only between sites with like neighbours, and to about 0.03 electron. A positive imbalance makes Vzz more positive, but uneven p orbitals, which aren't counted, often outweigh it."]}, "run_times": {"this_property": ["r²SCAN single point with electric field gradients (6 atoms, 17×17×17 k-mesh, spin-polarised): 41 s on 16 vCPUs (AMD EPYC).", "r²SCAN single point with electric field gradients (6 atoms, 13×13×13 k-mesh, spin-polarised): 79 s on 4 vCPUs (AMD EPYC).", "r²SCAN single point (6 atoms, 10×10×10 k-mesh, spin-polarised): 47 s on 4 vCPUs (AMD EPYC).", "Together these used 19 vCPU-minutes."]}}